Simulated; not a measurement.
{"formula": "CdSnBi2", "space_group": "I-42d", "property": "Mössbauer parameters", "of": {"nucleus": "119Sn"}, "method": {"name": "r²SCAN+rVV10", "program": "dft", "known_error": "In our tests its isomer shifts missed 27 measured ones by 0.12 mm/s on average, and its splittings were typically a quarter off, and too large for tin(II)."}, "notes": ["The parameters are for atoms at rest. Velocities are for the γ ray of 23.87 keV. The splitting has the sign of eQVzz, for the excited level's tabulated quadrupole moment Q of −132 mb (Stone, IAEA, INDC(NDS)-0833, 2021).", "The isomer shift is against CaSnO₃ or SnO₂, from the density at the nucleus by a straight line that is fitted to the measured shifts of 27 sites. How well it ranks similar crystals hasn't been tested.", "Spin–orbit coupling is left out, which can move the gradients at and beside Sn and Bi. In our tests it moved some heavy elements' by next to nothing, and Bi's in Bi₂Se₃ by over half."], "caution": "The crystal's structure or ground state is in some doubt; see the notes after the results.", "structure": {"cell": {"a": 6.724, "c": 13.279}, "sites": [["Cd", "4a", 0, 0, 0], ["Sn", "4b", 0, 0, 0.5], ["Bi", "8d", 0.2459, 0.25, 0.125]], "relaxed_in": "r²SCAN+rVV10", "starting_structure": "a calculated one from the Alexandria database"}, "values": {"sites": {"Sn": {"isomer_shift_mm_per_s": 2.14, "quadrupole_splitting_mm_per_s": -0.06, "Vzz_1e21_V_per_m2": 0.75, "asymmetry": 0, "Vzz_axis": "along c"}}}, "ground_state": {"method": "r²SCAN+rVV10", "program": "dft", "energy_above_hull_meV_per_atom": 82, "magnetic_order": "none"}, "notes_on_the_results": {"notes": ["By Löwdin's projections, Sn's valence shell holds 1.46 s and 2.39 p electrons, of which the p orbital along the axis of Vzz holds 0.79 electrons, and the two across it 0.80 each on average. These counts move charge from anions to cations, so they compare only between sites with like neighbours, and to about 0.03 electron. In our tests an imbalance of under 0.2 electron followed the gradient poorly. In a few test crystals an s electron was worth about +3.6 mm/s of shift, and a p electron −0.4.", "The remaining notes are on the crystal's structure and ground state.", "The ground state's bands, in r²SCAN+rVV10, touch or overlap only slightly, and that functional can close a real gap.", "Spin–orbit coupling takes the ground state's density of states at the Fermi level from 0.04 to 0.12 per eV per atom."]}, "run_times": {"this_property": ["r²SCAN+rVV10 single point with electric field gradients, 2 runs (8 atoms): 15 s (600 k-points) and 24 s (1,600 k-points) on 16 vCPUs (AMD EPYC).", "r²SCAN+rVV10 single point (8 atoms, 288 k-points): 40 s on 4 vCPUs (AMD EPYC).", "Together these used 13 vCPU-minutes."]}}